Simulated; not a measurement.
{"formula": "La2Pt3", "space_group": "Cmce", "property": "optical response and colour of a metal", "method": {"name": "r²SCAN", "program": "dft", "known_error": "In our tests on 21 metals, its reflectance near 633 nm missed the measured one by 4 percentage points in the median, but by 19 to 28 in copper, TiN and AuAl₂, and in an earlier test by 38 in VN."}, "notes": ["The spectrum is that of independent particles, without local fields or spin–orbit coupling. The free electrons' damping isn't calculated, but taken as 0.1 eV. The transitions between bands are smeared by 0.1 eV, and their lifetimes, which would smooth peaks and dips, are left out.", "A reflectance is a flat surface's at normal incidence, and the colour is that of its mirror reflection in daylight. They and ε are means over polarisations. The film is free-standing and has that mean ε, and the sunlight is AM1.5G. The sphere is far smaller than the wavelength, and a value for a range is a mean over photon energy. The dip is the lowest clear local minimum from 390 to 750 nm, and its place is only rough.", "r²SCAN misplaces the f levels of La, so the transitions from or to them are unreliable.", "The lowest plasmon is taken as the first energy at which ε₁ rises through zero with an ε₂ under 2, or under 5 if that zero is sharp. The strongest peak of energy loss can lie far higher. Over 8 eV ε₁ often grazes zero, so the plasmon can be many eV wide, and another zero could have counted. Its energy hasn't been tested against measurement."], "values": {"unscreened_plasma_energy_of_free_electrons_eV": 2.28, "least_unscreened_plasma_energy_over_polarisations_eV": 1.99, "polarisation_of_plasmon_and_onset": "along c", "lowest_plasmon_eV": 11.28, "interband_onset_eV": null, "reflectance_percent": {"450 nm": 47, "550 nm": 47, "633 nm": 45, "650 nm": 45}, "permittivity_at_633_nm": {"ε1": 5.7, "ε2": 16}, "dip_in_reflectance": {"wavelength_nm": 630, "reflectance_percent": 45}, "interband_ε2": {"0.5 eV": 66, "0.75 eV": 52, "1 eV": 37, "1.25 eV": 24, "1.5 eV": 19, "2 eV": 16, "3 eV": 16, "5 eV": 9.7}, "colour_CIELAB": {"L*": 74, "a*": 0, "b*": -1, "C*": 1}, "sunlight_absorbed_by_an_opaque_piece_percent": 47, "daylight_through_a_10_nm_film_percent": 26, "width_of_hyperbolic_range_eV": 0.0, "absorption_of_a_small_sphere_in_water_um2_per_um3": {"400 to 700 nm": 13, "700 to 1350 nm": 6.2}, "mean_interband_ε2_from_800_to_2500_nm": 38}, "structure": {"cell": {"a": 5.598, "b": 9.366, "c": 8.653}, "sites": [["La", "8f", 0, 0.1577, 0.4065], ["Pt", "4a", 0, 0, 0], ["Pt", "8e", 0.25, 0.4034, 0.25]], "relaxed_in": "r²SCAN", "starting_structure": "a calculated one from the Alexandria database"}, "ground_state": {"method": "r²SCAN", "program": "dft", "energy_above_hull_meV_per_atom": 40, "magnetic_order": "none"}, "notes_on_the_results": {"notes": ["The free electrons' plasma energy is 2.28 eV (2.1 along a, 2.0 along b and 2.7 along c). The plasmon is given for light polarised along c, where the crystal conducts best. That polarisation's ε₁ first rises through zero at 0.61 eV, but with an ε₂ of 50 that is too damped to count as a plasmon. The lowest zero that is sharp, or has little loss, is the plasmon at 11.28 eV.", "For light polarised along c, the ε₂ of the transitions between bands is already over 1 at 0.3 eV, the lowest energy that is looked at, so no onset is given. A clear window, in which it stays under 1 just above the plasmon, is looked for only where the plasmon lies under 5 eV.", "At 633 nm, by axis, ε is 5.6 + 17i along a, 6.3 + 11i along b and 5.1 + 19i along c. Depending on the polarisation, it reflects 47% along a, 39% along b and 50% along c, a contrast of 11 points.", "The absorption of a small sphere of it in water has no strong, clear peak between 0.5 and 5 eV, but rises to 56 μm² per μm³ by 5 eV. The sphere's plasmon needs ε₁ near −3.5 and a small ε₂.", "From 2.44 eV to 4.16 eV, ε₁ is negative for one polarisation and positive for another, and that is the widest of several such stretches. But to count as hyperbolic it has to be larger in size than ε₂ in both, and no such range is 0.05 eV wide. Within that stretch it comes nearest at 3.64 eV, where ε is −3.7 + 12i along a, 5.7 + 16i along b and −0.54 + 11i along c."]}, "run_times": {"this_property": ["r²SCAN single point with independent-particle optics (10 atoms, 288 k-points, 144-point k-mesh for the optics, 219 bands, k·p interpolation between the k-points): 6.2 min on 4 vCPUs (Intel Xeon)."]}}